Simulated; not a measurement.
{"series": "Ir(MeCp)(cod)* → Ir(cyclo[C(CH2)CHCHCHCH])(cod)* + H* (MeCp is methylcyclopentadienyl, C6H7) (cod is 1,5-cyclooctadiene, C8H12), on the clean faces of conductors", "what_changes": "the face", "about": "These values are gathered from the members' own records, and the series may have further members that aren't given here. A pair of members is compared in the methods that have both. The methods disagree on it if two put it in opposite orders, each by more than any stated margin, and it's otherwise too close to tell if one is within that margin. Signs are counted likewise. A percentage is null where the mean size is within the margin. Agreement between methods doesn't show that they're right.", "quantities": [{"quantity": "the reaction's energy, in eV", "methods_and_checks": ["Plane-wave PAW DFT. rev-vdW-DF2 made the structures and vibrations, from starts that learned potentials proposed, and r²SCAN+rVV10, optB88-vdW and RPBE are single points on those structures. optB88-vdW is close kin to rev-vdW-DF2, so their agreement shows little, and RPBE has no dispersion, so it binds large fragments too weakly. A star marks what is adsorbed. Each fragment is alone in its cell on a clean face, where a film that grows is crowded and rough. Energies are electronic, with no zero-point energy unless they say so. Against 9 binding energies of H, O and small molecules on Ru, Rh and Ir, derived from measurements, the mean absolute error was 0.33 eV (29% of the mean size) in rev-vdW-DF2, 0.49 (43%) in r²SCAN+rVV10, 0.33 (29%) in optB88-vdW and 0.29 (25%) in RPBE. In rev-vdW-DF2, all of them were too strong. RPBE's error is mostly that of NH₃ and two alkanes, which it binds too weakly or not at all. In rev-vdW-DF2, 7 differences between them of over 0.2 eV (0.61 on average) were 25% off, and 100% had the right sign. So rev-vdW-DF2 missed our pass mark (0.2 eV and 25%, with differences under 50% off and 85% right in sign). Trends between faces are barely tested. No measured case had a halogen, a precursor or a large ligand, or was on Mo or a compound. In all 26 whole reactions that were checked against tabulated enthalpies (of metal halides, carbonyls and RuO₄), all four methods put the way from the gaseous precursor to the film too far uphill, by a mean 1.6 to 1.9 eV a molecule (47% to 57% of the mean size). Their spread doesn't show this error, and how it's shared among the steps is unknown."], "members": [{"member": "Ir(100)", "note": "Ir(MeCp)(cod)* is taken as it lands from the gas, with no full bond from its Ir to the slab. A form with one may be much lower, and may be the one in which it lands on another face. Ir(cyclo[C(CH2)CHCHCHCH])(cod)* has a ring that lies on the slab, and holds its Ir by only one carbon, so it's well on the way to splitting.", "rev-vdW-DF2": -3.54, "r²SCAN+rVV10": -4.02, "optB88-vdW": -3.28, "RPBE": -1.94}, {"member": "Ir(111)", "note": "Ir(MeCp)(cod)* is taken as it lands from the gas, with no full bond from its Ir to the slab. A form with one may be much lower, and may be the one in which it lands on another face. Ir(cyclo[C(CH2)CHCHCHCH])(cod)* has a ring that lies on the slab, and holds its Ir by only one carbon, so it's well on the way to splitting.", "rev-vdW-DF2": -2.85, "r²SCAN+rVV10": -3.22, "optB88-vdW": -2.68, "RPBE": -1.47}, {"member": "Ir(211)", "note": "Ir(MeCp)(cod)* has a ring that lies on the slab, and holds its Ir by only one carbon, so it's well on the way to splitting. Ir(cyclo[C(CH2)CHCHCHCH])(cod)* has a ring that lies on the slab, and holds its Ir by only one carbon, so it's well on the way to splitting.", "rev-vdW-DF2": -1.01, "r²SCAN+rVV10": -1.21, "optB88-vdW": -0.88, "RPBE": -0.77}], "agreement": {"margin": 0.05, "all methods but RPBE": {"on_each_member's_sign": {"agree": 3, "disagree": 0}, "on_each_pair's_order": {"agree": 3, "disagree": 0}}, "all methods": {"on_each_member's_sign": {"agree": 3, "disagree": 0}, "on_each_pair's_order": {"agree": 3, "disagree": 0}}, "r²SCAN+rVV10 against rev-vdW-DF2": {"on_each_member's_sign": {"agree": 3, "disagree": 0}, "on_each_pair's_order": {"agree": 3, "disagree": 0}, "mean_difference": -0.35, "mean_absolute_difference_as_percent_of_the_mean_size": 14.2, "mean_absolute_difference_in_changes_between_members_as_percent_of_their_mean_size": 11.1}, "optB88-vdW against rev-vdW-DF2": {"on_each_member's_sign": {"agree": 3, "disagree": 0}, "on_each_pair's_order": {"agree": 3, "disagree": 0}, "mean_difference": 0.187, "mean_absolute_difference_as_percent_of_the_mean_size": 7.6, "mean_absolute_difference_in_changes_between_members_as_percent_of_their_mean_size": 5.1}, "RPBE against rev-vdW-DF2": {"on_each_member's_sign": {"agree": 3, "disagree": 0}, "on_each_pair's_order": {"agree": 3, "disagree": 0}, "mean_difference": 1.07, "mean_absolute_difference_as_percent_of_the_mean_size": 43.5, "mean_absolute_difference_in_changes_between_members_as_percent_of_their_mean_size": 53.8}}}, {"quantity": "the barrier, as the rise from the reactants to the highest of them, the top and the products, in eV", "methods_and_checks": ["Plane-wave PAW DFT. rev-vdW-DF2 made the structures and vibrations, from starts that learned potentials proposed, and r²SCAN+rVV10, optB88-vdW and RPBE are single points on those structures. optB88-vdW is close kin to rev-vdW-DF2, so their agreement shows little, and RPBE has no dispersion, so it binds large fragments too weakly. A star marks what is adsorbed. Each fragment is alone in its cell on a clean face, where a film that grows is crowded and rough. Energies are electronic, with no zero-point energy unless they say so. Against 15 barriers of small molecules on Ru, Rh, Ir and NiAl, derived from measurements (three are those of functionals that match molecular beams, one of them RPBE), the mean absolute error was 0.41 eV (46% of the mean size) in rev-vdW-DF2, 0.50 (55%) in r²SCAN+rVV10, 0.35 (39%) in optB88-vdW and 0.16 (18%) in RPBE. On average rev-vdW-DF2 put the 7 from the gas 0.56 eV (77%) too low, the 5 splittings on the surface 0.29 eV (31%) too low and the 3 recombinations 0.28 eV (22%) too high. In rev-vdW-DF2, 29 differences between them of over 0.2 eV (0.87 on average) were 58% off, and 86% had the right sign. So rev-vdW-DF2 missed our pass mark (0.2 eV and 25%, with differences under 50% off and 85% right in sign). RPBE met it. Trends between faces are barely tested. No measured case had a halogen, a precursor or a large ligand, or was on Mo or a silicide. In all 26 whole reactions that were checked against tabulated enthalpies (of metal halides, carbonyls and RuO₄), all four methods put the way from the gaseous precursor to the film too far uphill, by a mean 1.6 to 1.9 eV a molecule (47% to 57% of the mean size). Their spread doesn't show this error, and how it's shared among the steps is unknown."], "members": [{"member": "Ir(100)", "note": "Ir(MeCp)(cod)* is taken as it lands from the gas, with no full bond from its Ir to the slab. A form with one may be much lower, and may be the one in which it lands on another face. Ir(cyclo[C(CH2)CHCHCHCH])(cod)* has a ring that lies on the slab, and holds its Ir by only one carbon, so it's well on the way to splitting.", "r²SCAN+rVV10": 0.55, "optB88-vdW": 0.61, "RPBE": 0.63}, {"member": "Ir(111)", "note": "Ir(MeCp)(cod)* is taken as it lands from the gas, with no full bond from its Ir to the slab. A form with one may be much lower, and may be the one in which it lands on another face. Ir(cyclo[C(CH2)CHCHCHCH])(cod)* has a ring that lies on the slab, and holds its Ir by only one carbon, so it's well on the way to splitting.", "rev-vdW-DF2": 0.61, "r²SCAN+rVV10": 0.57, "optB88-vdW": 0.7, "RPBE": 0.61}, {"member": "Ir(211)", "note": "Ir(MeCp)(cod)* has a ring that lies on the slab, and holds its Ir by only one carbon, so it's well on the way to splitting. Ir(cyclo[C(CH2)CHCHCHCH])(cod)* has a ring that lies on the slab, and holds its Ir by only one carbon, so it's well on the way to splitting.", "rev-vdW-DF2": 0.5, "r²SCAN+rVV10": 0.44, "optB88-vdW": 0.66, "RPBE": 0.62}]}]}